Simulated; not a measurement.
{"formula": "InAlSb2", "space_group": "R3m", "property": "point defect", "of": {"defect": "Sn on In's site"}, "method": {"name": "HSE06 supercell at one k-point, with the atoms held where r²SCAN+rVV10 left them after a search in PBEsol, and corrected for its size", "program": "VASP 6.6.1, with our DFT code for the band gap and the permittivities, and pydefect 0.10.1 for the correction", "known_error": "Twenty donors' levels were 0.13 eV from measured ones on average, but the eight deeper than 0.1 eV were 0.3 off and the worst 1.2."}, "notes": ["Charges from +1 to −3 were calculated, in a supercell of 48 atoms whose images lie 11.9 Å apart. There, at one mean-value k-point, away from Γ, VASP relaxed 22 defect structures with PBEsol, and then, with r²SCAN+rVV10, the best at each charge that the defect held. A relaxation stops, often at its first step in the second functional, once it is predicted to gain under 4 meV more in the first or 8 meV in the second, and that gain is counted. One that runs out of steps may have up to 50 meV left. The size correction (after Kumagai and Oba) uses a static permittivity of 13.6 to 13.7 by axis.", "Only the nearest neighbours are listed, so longer bonds may be left out.", "A shallow level's depth isn't the hybrid's own, since the model takes its mass and permittivity from the study in r²SCAN.", "The remaining notes are on the crystal's structure and ground state.", "Without spin–orbit coupling, a narrow gap in r²SCAN+rVV10 of a compound of Sb, Te, Hg or Tl can be too wide as well as too narrow.", "With spin–orbit coupling a gap in r²SCAN+rVV10 is usually too narrow, so it needn't be nearer the real one than the gap without."], "structure": {"cell": {"a": 4.48, "c": 21.959}, "sites": [["In", "3a", 0, 0, 0], ["Al", "3a", 0, 0, 0.4989], ["Sb", "3a", 0, 0, 0.1285], ["Sb", "3a", 0, 0, 0.6199]], "relaxed_in": "r²SCAN+rVV10", "starting_structure": "a calculated one from the Alexandria database"}, "values": {"host_band_gap_eV": 1.16, "stable_charges": [1, 0], "further_charges_may_be_stable": true, "transition_levels": [{"charges": "+1/0", "above_valence_band_eV": 1.16, "below_conduction_band_eV": 0.0, "kind": "shallow donor"}]}, "ground_state": {"method": "r²SCAN+rVV10", "program": "our DFT code", "energy_above_hull_meV_per_atom": 15, "magnetic_order": "none"}, "notes_on_the_results": {"notes": ["VASP then ran HSE06 on four of the defect's structures and on the perfect cell, with the atoms held. Those are the states that were stable in r²SCAN or might become so, and the hybrid hasn't tested any other charge. The valence-band top is the perfect cell's highest level, moved by r²SCAN's step from its k-point to the true top, and the gap of 1.2 eV is HSE06's by our DFT code. These values leave out spin–orbit coupling, which narrows the ground state's gap by 0.22 eV.", "As the Fermi level rises through the gap, the defect's charge goes from +1 to 0. (+1/0) is shallow: no deeper state of its electron was found, and a hydrogen-like model with a calculated band mass of 0.1 free-electron masses binds it by under 0.01 eV. No negative state was found to be stable in the gap (but no starting structure put a second electron into the first one's distortion).", "Counting from the valence-band top, the study from r²SCAN+rVV10's energies, in the same gap, has (+1/0) at 1.07 eV. That study's energy at a charge of 0 isn't plain r²SCAN's, whose self-interaction tends to spread a carrier. The trapped electron's energy is taken from its orbital, as calculated in the same structure without that carrier. Not all of that study's levels are settled.", "At a charge of +1, it has 4 Sb at 2.80 to 2.84 Å, where In had 4 Sb at 2.78 to 2.82 Å.", "The remaining notes are on the crystal's structure and ground state.", "The crystal lies 15 meV per atom above another structure of this formula, one from Alexandria in space group I-42d."]}, "run_times": {"this_property": ["Our DFT code, r²SCAN single point, 2 runs (4 atoms): 4 s (108 k-points) and 7 s (338 k-points) on 4 vCPUs (AMD EPYC).", "Our DFT code, r²SCAN single point with band energies, 3 runs (4 atoms, 196 k-points): from 6 s (bands at 3 k-points) to 10 s (bands at 98 k-points) on 4 vCPUs (AMD EPYC), summing to 25 s.", "Our DFT code, HSE06 single point (4 atoms, 108 k-points): 15 s on 16 vCPUs (AMD EPYC).", "Our DFT code, r²SCAN DFPT Γ-point phonons, permittivity and Born charges with their ground state (4 atoms, 196 k-points, 9×9×9 k-mesh for the density and further k-points of its own for the field's response): 57 s on 16 vCPUs (AMD EPYC).", "pydefect, finite-size charge corrections, 30 runs: 2 to 3 s each on 4 vCPUs (Intel Xeon), summing to 63 s.", "Its runs, timed or not, include those on the perfect crystal, and the semilocal search for the defect's structures."]}}